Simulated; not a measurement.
{"formula": "LaPt4B", "space_group": "P6/mmm", "property": "optical response and colour of a metal", "method": {"name": "r²SCAN", "program": "dft", "known_error": "In our tests on 21 metals, its reflectance near 633 nm missed the measured one by 4 percentage points in the median, but by 19 to 28 in copper, TiN and AuAl₂, and in an earlier test by 38 in VN."}, "notes": ["The spectrum is that of independent particles, without local fields or spin–orbit coupling. The free electrons' damping isn't calculated, but taken as 0.1 eV. The transitions between bands are smeared by 0.1 eV, and their lifetimes, which would smooth peaks and dips, are left out.", "A reflectance is a flat surface's at normal incidence, and the colour is that of its mirror reflection in daylight. They and ε are means over polarisations. The film is free-standing and has that mean ε, and the sunlight is AM1.5G. The sphere is far smaller than the wavelength, and a value for a range is a mean over photon energy.", "r²SCAN misplaces the f levels of La, so the transitions from or to them are unreliable.", "The lowest plasmon is taken as the first energy at which ε₁ rises through zero with an ε₂ under 2, or under 5 if that zero is sharp. The strongest peak of energy loss can lie far higher. Over 8 eV ε₁ often grazes zero, so the plasmon can be many eV wide, and another zero could have counted. Its energy hasn't been tested against measurement."], "values": {"unscreened_plasma_energy_of_free_electrons_eV": 3.9, "least_unscreened_plasma_energy_over_polarisations_eV": 2.68, "polarisation_of_plasmon_and_onset": "along c", "lowest_plasmon_eV": 19.5, "interband_onset_eV": null, "reflectance_percent": {"450 nm": 53, "550 nm": 57, "633 nm": 60, "650 nm": 60}, "permittivity_at_633_nm": {"ε1": -3.2, "ε2": 24}, "interband_ε2": {"0.5 eV": 69, "0.75 eV": 39, "1 eV": 32, "1.25 eV": 35, "1.5 eV": 27, "2 eV": 23, "3 eV": 16, "5 eV": 7.4}, "plasmonic_quality_−ε1/ε2_at_633_nm": 0.13, "colour_CIELAB": {"L*": 80, "a*": -1, "b*": 3, "C*": 4}, "sunlight_absorbed_by_an_opaque_piece_percent": 40, "daylight_through_a_10_nm_film_percent": 21, "width_of_hyperbolic_range_eV": 0.0, "absorption_of_a_small_sphere_in_water_um2_per_um3": {"400 to 700 nm": 14, "700 to 1350 nm": 4.1}, "mean_interband_ε2_from_800_to_2500_nm": 38}, "structure": {"cell": {"a": 5.497, "c": 7.672}, "sites": [["La", "1a", 0, 0, 0], ["La", "1b", 0, 0, 0.5], ["Pt", "2c", "1/3", "2/3", 0], ["Pt", "6i", 0.5, 0, 0.3], ["B", "2d", "1/3", "2/3", 0.5]], "relaxed_in": "r²SCAN", "starting_structure": "a calculated one from the Materials Project"}, "ground_state": {"method": "r²SCAN", "program": "dft", "energy_above_hull_meV_per_atom": 3, "magnetic_order": "none"}, "notes_on_the_results": {"notes": ["The free electrons' plasma energy is 3.90 eV (2.7 across c and 5.6 along c). The plasmon is given for light polarised along c, where the crystal conducts best. That polarisation's ε₁ first rises through zero at 4.69 eV, but with an ε₂ of 6.1 that is too damped to count as a plasmon. The lowest zero that is sharp, or has little loss, is the plasmon at 19.50 eV.", "For light polarised along c, the ε₂ of the transitions between bands is already over 1 at 0.3 eV, the lowest energy that is looked at, so no onset is given. A clear window, in which it stays under 1 just above the plasmon, is looked for only where the plasmon lies under 5 eV.", "At 633 nm, by axis, ε is 1.5 + 24i across c and −13 + 25i along c. Depending on the polarisation, it reflects 56% across c and 68% along c, a contrast of 12 points.", "The absorption of a small sphere of it in water has no strong, clear peak between 0.5 and 5 eV, but rises to 57 μm² per μm³ by 5 eV. The sphere's plasmon needs ε₁ near −3.5 and a small ε₂.", "From 0.44 eV to 2.38 eV, ε₁ is negative for one polarisation and positive for another, and that is the widest of several such stretches. But to count as hyperbolic it has to be larger in size than ε₂ in both, and no such range is 0.05 eV wide. Within that stretch it comes nearest at 1.06 eV, where ε is 15 + 31i across c and −18 + 38i along c."]}, "run_times": {"this_property": ["r²SCAN single point with independent-particle optics (12 atoms, 384 k-points, 211 bands, k·p interpolation between the k-points): 3.4 min on 4 vCPUs (AMD EPYC)."]}}